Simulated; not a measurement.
{"series": "Exchange of hydroxide, oxide or water for Cl⁻, and a proton, to give W(VI) with n × chloride, at a net charge of −1", "what_changes": "the number of ligands, n", "about": "These values are gathered from the members' own records, and the series may have further members that aren't given here. A pair of members is compared in the methods that have both. The methods disagree on it if two put it in opposite orders, each by more than any stated margin, and it's otherwise too close to tell if one is within that margin. Signs are counted likewise. A percentage is null where the mean size is within the margin. Agreement between methods doesn't show that they're right.", "quantities": [{"quantity": "log₁₀ K of exchange, with 12 outer waters", "methods_and_checks": ["Single points in def2-TZVPD and SMD water, with any CCSD(T) in a local approximation (DLPNO) and near its basis limit, on B3LYP-D4's structures and vibrations of the lowest forms that a learned potential proposed, at 25 °C. Any CCSD(T) has ωB97M-V's outer waters. All methods share their arrangements, which scatter by about 6 kJ/mol a solute, so small differences between members may be chance. We found too few measured constants of this sort to check it. As a rough guide, this is the check of our binding constants. Against 553 binding constants that were measured, or follow from measured constants, ωB97M-V's values with 12 outer waters were 2.5 powers of ten off on average (50% of their mean size), with a mean error of +1.8.", "The local approximation can err more for a metal's oxo ions than for other species. On seven such reactions it was within 0.04 eV of canonical CCSD(T) for four, and off by 1.0, 2.2 and 2.3 powers of ten for the rest, the last being for HMnO₄'s pKa with no outer waters, which it puts at −2.0 against the canonical −4.3 (about 50% off)."], "members": [{"member": "n = 1", "note": "[WO₃(OH)]⁻ + Cl⁻ + H₂O + H⁺ ⇌ [WO₂Cl(OH)₂(H₂O)]⁻.", "PBE0-D3(BJ)": -3.7, "r²SCAN-D4": -1.0, "CCSD(T)": 0.8}, {"member": "n = 2", "note": "[WO₂Cl(OH)₂(H₂O)]⁻ + Cl⁻ + H⁺ ⇌ [WO₂Cl₂(OH)(H₂O)]⁻ + H₂O.", "ωB97M-V": -3.8, "PBE0-D3(BJ)": -4.3, "r²SCAN-D4": -6.7}]}, {"quantity": "log₁₀ K of exchange, with no outer waters", "methods_and_checks": ["Single points in def2-TZVPD and SMD water, with any CCSD(T) in a local approximation (DLPNO) and near its basis limit, on B3LYP-D4's structures and vibrations of the lowest forms that a learned potential proposed, at 25 °C. Each species' form was chosen by ωB97M-V, allowing for outer waters, and so needn't be its lowest without them, or in another method. We found too few measured constants of this sort to check it. As a rough guide, this is the check of our binding constants. Against 553 binding constants that were measured, or follow from measured constants, ωB97M-V's values with no outer waters were 9.3 powers of ten off on average (185% of their mean size), with a mean error of +9.3.", "The local approximation can err more for a metal's oxo ions than for other species. On seven such reactions it was within 0.04 eV of canonical CCSD(T) for four, and off by 1.0, 2.2 and 2.3 powers of ten for the rest, the last being for HMnO₄'s pKa with no outer waters, which it puts at −2.0 against the canonical −4.3 (about 50% off)."], "members": [{"member": "n = 1", "note": "[WO₃(OH)]⁻ + Cl⁻ + H₂O + H⁺ ⇌ [WO₂Cl(OH)₂(H₂O)]⁻.", "ωB97M-V": 4.4, "PBE0-D3(BJ)": 6.1, "r²SCAN-D4": 7.0, "LC-ωPBE-D3(BJ)": 6.9, "CCSD(T)": 5.7}, {"member": "n = 2", "note": "[WO₂Cl(OH)₂(H₂O)]⁻ + Cl⁻ + H⁺ ⇌ [WO₂Cl₂(OH)(H₂O)]⁻ + H₂O.", "ωB97M-V": 3.0, "PBE0-D3(BJ)": 6.2, "r²SCAN-D4": 4.7, "LC-ωPBE-D3(BJ)": 6.2}]}, {"quantity": "the product's shortest bond from the centre to that ligand, in Å", "methods_and_checks": ["B3LYP-D4 in C-PCM water, with no outer waters. Each species' form was chosen by ωB97M-V, allowing for outer waters, and so needn't be its lowest without them, or in another method."], "members": [{"member": "n = 1", "note": "In [WO₂Cl(OH)₂(H₂O)]⁻.", "B3LYP-D4": 2.648}, {"member": "n = 2", "note": "In [WO₂Cl₂(OH)(H₂O)]⁻.", "B3LYP-D4": 2.417}]}]}